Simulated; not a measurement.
{"series": "Loss of a proton from Ru(III) with n × nitrate, at a net charge of +3 − n", "what_changes": "the number of ligands, n", "about": "These values are gathered from the members' own records, and the series may have further members that aren't given here. A pair of members is compared in the methods that have both. The methods disagree on it if two put it in opposite orders, each by more than any stated margin, and it's otherwise too close to tell if one is within that margin. Signs are counted likewise. A percentage is null where the mean size is within the margin. Agreement between methods doesn't show that they're right.", "quantities": [{"quantity": "pKa, with 12 outer waters", "methods_and_checks": ["Single points in def2-TZVPD and SMD water, with any CCSD(T) in a local approximation (DLPNO) and near its basis limit, on B3LYP-D4's structures and vibrations of the lowest forms that a learned potential proposed, at 25 °C. Any CCSD(T) has ωB97M-V's outer waters. All methods share their arrangements, which scatter by about 6 kJ/mol a solute, so small differences between members may be chance. Against 183 pKa values of complexes and oxoacids that were measured, or follow from measured constants, ωB97M-V's values with 12 outer waters were 1.6 powers of ten off on average (26% of their mean size), with a mean error of −0.3. The other methods' average misses were: PBE0-D3(BJ) 2.2, r²SCAN-D4 2.6, CCSD(T) 2.1 (on 81). Between like-charged cases that differ only in the ion or the ligand, the 1548 changes were off by 55% of their measured mean size, and 90% of the 1221 of a power of ten or more had the right sign. Within one oxidation state, the 563 changes were off by 80% of their measured mean size, and 85% of the 362 of a power of ten or more had the right sign. The check of ωB97M-V, whose marks were 2 powers of ten, 50% and 85%, was missed. "], "members": [{"member": "n = 1", "note": "[Ru(NO₃)(H₂O)₅]²⁺ ⇌ [Ru(NO₃)(OH)(H₂O)₄]⁺ + H⁺. Its record lists a doubt.", "ωB97M-V": 2.5, "PBE0-D3(BJ)": 2.1, "r²SCAN-D4": 1.0}, {"member": "n = 2", "note": "[Ru(NO₃)₂(H₂O)₄]⁺ ⇌ [Ru(NO₃)₂(OH)(H₂O)₃] + H⁺.", "ωB97M-V": 1.7, "PBE0-D3(BJ)": 1.1, "r²SCAN-D4": 0.6}], "agreement": {"margin": 0.5, "all methods": {"on_each_member's_sign": {"agree": 2, "disagree": 0}, "on_each_pair's_order": {"agree": 0, "disagree": 0, "too_close_to_tell": 1}}, "PBE0-D3(BJ) against ωB97M-V": {"on_each_member's_sign": {"agree": 2, "disagree": 0}, "on_each_pair's_order": {"agree": 1, "disagree": 0}, "mean_difference": -0.5, "mean_absolute_difference_as_percent_of_the_mean_size": 23.8, "mean_absolute_difference_in_changes_between_members_as_percent_of_their_mean_size": 25.0}, "r²SCAN-D4 against ωB97M-V": {"on_each_member's_sign": {"agree": 2, "disagree": 0}, "on_each_pair's_order": {"agree": 0, "disagree": 0, "too_close_to_tell": 1}, "mean_difference": -1.3, "mean_absolute_difference_as_percent_of_the_mean_size": 61.9, "mean_absolute_difference_in_changes_between_members_as_percent_of_their_mean_size": 50.0}}}, {"quantity": "pKa, with no outer waters", "methods_and_checks": ["Single points in def2-TZVPD and SMD water, with any CCSD(T) in a local approximation (DLPNO) and near its basis limit, on B3LYP-D4's structures and vibrations of the lowest forms that a learned potential proposed, at 25 °C. Each species' form was chosen by ωB97M-V, allowing for outer waters, and so needn't be its lowest without them, or in another method. Against 184 pKa values of complexes and oxoacids that were measured, or follow from measured constants, ωB97M-V's values with no outer waters were 3.7 powers of ten off on average (61% of their mean size), with a mean error of −1.6. The other methods' average misses were: PBE0-D3(BJ) 3.7, r²SCAN-D4 3.6, LC-ωPBE-D3(BJ) 3.8, CCSD(T) 4.3 (on 98). Between like-charged cases that differ only in the ion or the ligand, the 1583 changes were off by 91% of their measured mean size, and 87% of the 1256 of a power of ten or more had the right sign. Within one oxidation state, the 564 changes were off by 118% of their measured mean size, and 85% of the 363 of a power of ten or more had the right sign. The check of ωB97M-V, whose marks were 2 powers of ten, 50% and 85%, was missed. "], "members": [{"member": "n = 1", "note": "[Ru(NO₃)(H₂O)₅]²⁺ ⇌ [Ru(NO₃)(OH)(H₂O)₄]⁺ + H⁺. Its record lists a doubt.", "ωB97M-V": -4.6, "PBE0-D3(BJ)": -2.4, "r²SCAN-D4": -3.8, "LC-ωPBE-D3(BJ)": -1.5}, {"member": "n = 2", "note": "[Ru(NO₃)₂(H₂O)₄]⁺ ⇌ [Ru(NO₃)₂(OH)(H₂O)₃] + H⁺.", "ωB97M-V": -3.4, "PBE0-D3(BJ)": -1.1, "r²SCAN-D4": -2.4, "LC-ωPBE-D3(BJ)": -0.4}], "agreement": {"margin": 0.5, "all methods": {"on_each_member's_sign": {"agree": 1, "disagree": 0, "too_close_to_tell": 1}, "on_each_pair's_order": {"agree": 1, "disagree": 0}}, "PBE0-D3(BJ) against ωB97M-V": {"on_each_member's_sign": {"agree": 2, "disagree": 0}, "on_each_pair's_order": {"agree": 1, "disagree": 0}, "mean_difference": 2.25, "mean_absolute_difference_as_percent_of_the_mean_size": 56.2, "mean_absolute_difference_in_changes_between_members_as_percent_of_their_mean_size": 8.3}, "r²SCAN-D4 against ωB97M-V": {"on_each_member's_sign": {"agree": 2, "disagree": 0}, "on_each_pair's_order": {"agree": 1, "disagree": 0}, "mean_difference": 0.9, "mean_absolute_difference_as_percent_of_the_mean_size": 22.5, "mean_absolute_difference_in_changes_between_members_as_percent_of_their_mean_size": 16.7}, "LC-ωPBE-D3(BJ) against ωB97M-V": {"on_each_member's_sign": {"agree": 1, "disagree": 0, "too_close_to_tell": 1}, "on_each_pair's_order": {"agree": 1, "disagree": 0}, "mean_difference": 3.05, "mean_absolute_difference_as_percent_of_the_mean_size": 76.2, "mean_absolute_difference_in_changes_between_members_as_percent_of_their_mean_size": 8.3}}}]}